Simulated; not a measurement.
{"formula": "HfMn4Al", "space_group": "F-43m", "property": "optical response and colour of a metal", "method": {"name": "r²SCAN", "program": "dft", "known_error": "In our tests on 21 metals, its reflectance near 633 nm missed the measured one by 4 percentage points in the median, but by 19 to 28 in copper, TiN and AuAl₂, and in an earlier test by 38 in VN."}, "notes": ["The spectrum is that of independent particles, without local fields or spin–orbit coupling. The free electrons' damping isn't calculated, but taken as 0.1 eV. The transitions between bands are smeared by 0.1 eV, and their lifetimes, which would smooth peaks and dips, are left out.", "A reflectance is a flat surface's at normal incidence, and the colour is that of its mirror reflection in daylight. They and ε are means over polarisations. The film is free-standing and has that mean ε, and the sunlight is AM1.5G. The sphere is far smaller than the wavelength, and a value for a range is a mean over photon energy.", "These are the figures of the magnetic order that is given, and can change much with that order. The plasma energy and colour can be far off if the moments are false. Its magnetic order, with its orbitals, has less symmetry than the structure, and so adds to any difference between polarisations. Domains, or warmth, would average that part out.", "The lowest plasmon is taken as the first energy at which ε₁ rises through zero with an ε₂ under 2, or under 5 if that zero is sharp. The strongest peak of energy loss can lie far higher. Over 8 eV ε₁ often grazes zero, so the plasmon can be many eV wide, and another zero could have counted. Its energy hasn't been tested against measurement.", "The remaining notes are on the crystal's structure and ground state.", "r²SCAN can give a metal moments that are too large, or that the real one lacks, and can choose the wrong order."], "caution": "The crystal's structure or ground state is in some doubt; see the notes after the results.", "structure": {"cell": {"a": 7.009}, "sites": [["Hf", "4a", 0, 0, 0], ["Mn", "16e", 0.6234, 0.6234, 0.6234], ["Al", "4c", 0.25, 0.25, 0.25]], "relaxed_in": "r²SCAN", "starting_structure": "a calculated one from the Alexandria database"}, "values": {"unscreened_plasma_energy_of_free_electrons_eV": 2.04, "polarisation_of_plasmon_and_onset": "in the direction in which the crystal conducts best", "lowest_plasmon_eV": 17.63, "interband_onset_eV": null, "reflectance_percent": {"450 nm": 53, "550 nm": 61, "633 nm": 65, "650 nm": 65}, "permittivity_at_633_nm": {"ε1": -8.1, "ε2": 29}, "interband_ε2": {"0.5 eV": 88, "0.75 eV": 58, "1 eV": 49, "1.25 eV": 45, "1.5 eV": 43, "2 eV": 28, "3 eV": 15, "5 eV": 9.2}, "plasmonic_quality_−ε1/ε2_at_633_nm": 0.27, "colour_CIELAB": {"L*": 83, "a*": 1, "b*": 7, "C*": 7}, "sunlight_absorbed_by_an_opaque_piece_percent": 38, "daylight_through_a_10_nm_film_percent": 19, "width_of_hyperbolic_range_eV": null, "absorption_of_a_small_sphere_in_water_um2_per_um3": {"400 to 700 nm": 14, "700 to 1350 nm": 3.2}, "mean_interband_ε2_from_800_to_2500_nm": 54}, "ground_state": {"method": "r²SCAN", "program": "dft", "energy_above_hull_meV_per_atom": 76, "magnetic_order": "antiferromagnetic"}, "notes_on_the_results": {"notes": ["The free electrons' plasma energy is 2.04 eV (2.3 along a, 2.3 along b and 1.4 along c). The plasmon is given for light polarised in the direction in which the crystal conducts best. That polarisation's ε₁ first rises through zero at 0.18 eV, but with an ε₂ of 187 that is too damped to count as a plasmon. The lowest zero that is sharp, or has little loss, is the plasmon at 17.63 eV.", "For light polarised in the direction in which the crystal conducts best, the ε₂ of the transitions between bands is already over 1 at 0.3 eV, the lowest energy that is looked at, so no onset is given. A clear window, in which it stays under 1 just above the plasmon, is looked for only where the plasmon lies under 5 eV.", "The absorption of a small sphere of it in water has no strong, clear peak between 0.5 and 5 eV, but rises to 58 μm² per μm³ by 5 eV. The sphere's plasmon needs ε₁ near −3.5 and a small ε₂.", "From 1.42 eV to 1.71 eV, ε₁ is negative for one polarisation and positive for another. But to count as hyperbolic it has to be larger in size than ε₂ in both, and no such range is 0.05 eV wide. Within that stretch it comes nearest at 1.59 eV, where ε is −4.4 + 38i along a and 5.1 + 43i along c.", "The order of its spins splits polarisations that the structure makes alike, so its contrast between polarisations and any hyperbolic range may owe something to that order, and aren't given as values.", "The remaining notes are on the crystal's structure and ground state.", "In its magnetic order, a distortion strains the crystal by up to 1.0% and shifts atoms by up to 0.03 Å, which is averaged out in the structure that is given."]}, "run_times": {"this_property": ["r²SCAN single point with independent-particle optics (12 atoms, 490 k-points, 245-point k-mesh for the optics, 194 bands, k·p interpolation between the k-points, spin-polarised): 51 s on 16 vCPUs (AMD EPYC)."]}}